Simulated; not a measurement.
{"title": "HCl turning OH into H₂O, on Pt(111), with a quarter layer of O in fcc hollows (2×2) (after 1 HCl)", "sort": "an anion's removal by an acid", "process": "chemical etching, by neutral molecules or atoms in a vacuum, with no ions, light or solvent", "equation": "*Pt + *OH + HCl(g) → *Pt–Cl + H₂O(g)", "notation": "A star marks an atom that is bound to the rest of the solid, a dot a dangling bond, and (g) one molecule or atom in the gas. A cation is written with every halogen that touches it, shared ones included, and without its other anions, so that isn't its valence.", "surface": "Pt(111), with a quarter layer of O in fcc hollows (2×2). The surface had already been through *Pt + *O + HCl(g) → *Pt–Cl + *O–H. Each earlier step gave the lowest such product that a search found, whatever its barrier.", "molecules": ["HCl, hydrogen chloride"], "series": [{"series": "A molecule parts over two of the surface's atoms (the etchant: HCl; the proton's relay: none; the earlier steps: 1 × HCl on one anion; the atoms to which its halves are drawn: a cation and OH)", "what_changes": "the surface and its site", "here": "Pt(111), with a quarter layer of O in fcc hollows (2×2); Pt and OH"}, {"series": "A molecule parts over two of the surface's atoms (the etchant: HX; the proton's relay: none; the surface: Pt(111), with a quarter layer of O in fcc hollows (2×2); the earlier steps: 1 × HX on one O; the atoms to which its halves are drawn: Pt and OH)", "what_changes": "the halogen X", "here": "Cl"}], "method": {"slab": "The slab was cut from the bulk crystal, with 4 atomic layers. The lowest 2 are held at the bulk's places. For this record DFT relaxed all but the 32 held atoms of the slab's 70 (Pt₆₄HO₄Cl), in a periodic cell of 11.10 by 11.10 Å at 120° (1.07 nm²) that is 25 Å high.", "dft": "Plane-wave PAW DFT, with a cutoff of 570 eV (around which the plane waves fade out), a 3×3 mesh of k-points centred on Γ, Gaussian smearing of 0.2 eV and a dipole correction. Each gas is one molecule in a box, at the same cutoff. Structures were converged on r²SCAN+rVV10's own forces, to 0.03 eV/Å unless a doubt says otherwise, by our optimiser, in which a learned potential only chooses the next point. Each energy is then a single point with a search for lower electronic states, magnetic ones included. The values in rev-vdW-DF2 and RPBE are such single points on r²SCAN+rVV10's structures, and not those methods' own minima or saddles. RPBE has no dispersion term, so can put a state that dispersion binds, as it does a large adsorbed molecule, far too high.", "search": "Paths were searched with the potential PET-MAD (PET-MAD-S 1.6, learned from r²SCAN without spin), with D3(BJ) added. From 6 choices of reacting atoms it relaxed 102 poses with the bonds half made, tried to climb from 8 of them to saddles, and drove the bonds from 10 other starts, and found 12 paths, repeats included. The choices were of these sorts: over two bonded atoms; over two atoms that aren't bonded. One of the lowest paths was then tried in DFT. A lower path, or another reaction altogether, may exist. Any barrier between the gas and the path's start wasn't searched for in DFT. Beside those counts, a second search from 26 new starts, with another learned potential, offered DFT two further paths. The lowest product was also sought by a second search, from new starts.", "zero_point_terms": "They are harmonic, from the vibrations of 7 atoms at and around the reacting bonds, with all the others held."}, "known_errors": ["This sort of step hasn't been checked against measurements. Where 17 saddles from the same search were set against experiments, mostly for small molecules on silicon and metals, r²SCAN+rVV10's energy from the gas was off by 0.38 eV on average (70% of their mean size), and too low in 16. In a related check of 14 measured bonds of H, O, Cl and I atoms to metals, r²SCAN+rVV10 overbound by a mean 12% (28% in the four with a halogen), where RPBE erred by 5%.", "In a random 44 steps with a whole barrier, a harder search from another seed moved that by a mean 0.04 eV (3%), and lowered no highest saddle by over 0.05 eV, but in two it found only a barrier 0.3 or 0.5 eV (5 or 48%) higher. Of eight with a partial or stray path, it lowered one by 1.05 eV (75% of those barriers' mean). Of 11 with no barrier, it gave a saddle in one. ", "Energies are electronic ones, extrapolated to no smearing, with no zero-point, thermal or entropy terms and no spin–orbit coupling. They hold for this slab and coverage, and the slab's size wasn't varied for this case.", "A surface that earlier steps prepared may not be in its lowest form. "], "doubts": ["Some of these results are doubtful; see the notes after them."], "reacting_bonds": {"mechanism_searched": "The molecule's Cl goes to Pt. Its H goes to OH, which leaves as H₂O.", "site_and_mechanism": "over two atoms that aren't bonded", "bonds_to_form": ["Pt54–Cl71", "O65–H72"], "bonds_to_break": ["Cl71–H72"], "bonds_free_to_break_or_stay": ["O65–Pt52", "O65–Pt53"]}, "outcome": "No barrier was found along this path. DFT followed it downhill to the reacted state. It starts 0.18 eV below the reactants apart, with the gas's nearest atom 2.7 Å from one of the surface's. The gas can also stay whole, as the adsorbed complex, and the barrier from that is unknown. The step's largest rise is from the path's end to the products apart.", "values": [{"quantity": "barrier from the path's start to its end", "definition": "No saddle was found, in r²SCAN+rVV10. The other methods didn't test that.", "eV": {"r²SCAN+rVV10": 0.0}}, {"quantity": "largest rise", "definition": "Each method's own largest rise from one state to a later one, between the reactants and the products, among the states that it calculated. In r²SCAN+rVV10 it's from the path's end to the products apart.", "eV": {"r²SCAN+rVV10": 0.89, "rev-vdW-DF2": 0.71, "RPBE": 0.13}, "agreement": "The slab's 2 methods with dispersion span 0.18 eV, or 20% of r²SCAN+rVV10's value.", "zero_point_term_to_add_eV": {"r²SCAN+rVV10": -0.1}}, {"quantity": "adsorption energy", "definition": "The energy of the adsorbed complex less that of the reactants apart. It's negative where the gas binds, before it reacts. Only places near the reacting sites were searched.", "eV": {"rev-vdW-DF2": -0.31, "RPBE": 0.17}, "zero_point_term_to_add_eV": {"r²SCAN+rVV10": 0.05}}, {"quantity": "reaction energy", "definition": "The energy of the products apart less that of the reactants apart. It's negative where the step releases energy. The surface after was relaxed from this path's end, and may not be in its lowest form.", "eV": {"r²SCAN+rVV10": -0.97, "rev-vdW-DF2": -0.97, "RPBE": -1.03}, "agreement": "The slab's 2 methods with dispersion agree on the sign, and span 0.00 eV, or 0% of r²SCAN+rVV10's value. RPBE, without dispersion, has the same sign as r²SCAN+rVV10.", "zero_point_term_to_add_eV": {"r²SCAN+rVV10": 0.05}}, {"quantity": "reaction energy to the lowest product found", "definition": "The same equation's energy, to the lowest product of a separate search over sites and conformers, which a learned potential proposed and DFT relaxed. No path to that product was calculated. This case's series take this value. Its route or site: over two bonded atoms. In it Cl71 is bonded to Pt64 and Pt52. r²SCAN+rVV10 chose that product, and in RPBE the record's other one is lower.", "eV": {"r²SCAN+rVV10": -1.03, "rev-vdW-DF2": -1.0, "RPBE": -0.97}, "agreement": "The slab's 2 methods with dispersion agree on the sign, and span 0.03 eV, or 3% of r²SCAN+rVV10's value. RPBE, without dispersion, has the same sign as r²SCAN+rVV10."}, {"quantity": "reaction energy before anything leaves", "definition": "The energy of the path's end less that of the reactants apart.", "eV": {"r²SCAN+rVV10": -1.86, "rev-vdW-DF2": -1.68, "RPBE": -1.16}, "agreement": "The slab's 2 methods with dispersion agree on the sign, and span 0.18 eV, or 10% of r²SCAN+rVV10's value. RPBE, without dispersion, has the same sign as r²SCAN+rVV10.", "zero_point_term_to_add_eV": {"r²SCAN+rVV10": 0.15}}, {"quantity": "desorption energy of what leaves", "definition": "The energy of the products apart less that of the path's end. It includes the surface's relaxation afterwards, and no barrier to it was searched for.", "eV": {"r²SCAN+rVV10": 0.89, "rev-vdW-DF2": 0.71, "RPBE": 0.13}, "agreement": "The slab's 2 methods with dispersion agree on the sign, and span 0.18 eV, or 20% of r²SCAN+rVV10's value. RPBE, without dispersion, has the same sign as r²SCAN+rVV10.", "zero_point_term_to_add_eV": {"r²SCAN+rVV10": -0.1}}], "states": {"about": "All of these are r²SCAN+rVV10's, unless a key names another method. An atom's number is its place in the cell, and a bonded neighbour is any atom within about 1.3 times the sum of the covalent radii, which at a saddle can be a mere contact. Energies count from the surface before the step, with any arriving gas far away. Stiff vibrations are the harmonic ones above 1300 cm⁻¹, of the atoms around the reacting bonds alone. Where a molecule has no bound empty level, its LUMO is a state of its box. A d band's centre is taken from 10 eV below the Fermi level to 5 eV above. The dipole is the whole cell's, and is positive where its positive end is on top.", "in_order": [{"state": "the surface before the step", "is": "a minimum", "lengths_Å": {"O65–Pt52": 2.1, "O65–Pt53": 2.1}, "stiff_vibrations_per_cm": [3223], "bonded_neighbours_Å": {"Pt52": "O65 2.10, 9 Pt at 2.71 to 2.90", "Pt53": "O65 2.10, 9 Pt at 2.71 to 2.90", "Pt54": "9 Pt at 2.75 to 2.80", "O65": "H70 0.99, Pt52 2.10, Pt53 2.10"}, "bader_charges_e": {"Pt52": 0.22, "Pt53": 0.22, "Pt54": -0.05, "O65": -0.96}, "work_function_eV": 6.04, "d_band_centres_from_the_fermi_level_eV": {"Pt52": -2.84, "Pt53": -2.84, "Pt54": -2.49}, "dipole_e_Å": -0.13}, {"state": "the arriving gas", "is": "a molecule of HCl", "lengths_Å": {"Cl71–H72": 1.28}, "stiff_vibrations_per_cm": [2973], "bonded_neighbours_Å": {"Cl71": "H72 1.28", "H72": "Cl71 1.28"}, "bader_charges_e": {"Cl71": -0.29, "H72": 0.29}, "homo_lumo_gap_eV": {"r²SCAN+rVV10": 7.77}}, {"state": "the adsorbed complex", "is": "a minimum off the path, the lowest that was found with the gas whole, which may lie at another site", "lengths_Å": {"Cl71–H72": 1.3, "Cl71–Pt64": 2.72, "H72–O67": 2.1}, "stiff_vibrations_per_cm": [2716, 3620], "bonded_neighbours_Å": {"Pt64": "Cl71 2.72, 9 Pt at 2.75 to 2.81", "O67": "Pt61 2.03, Pt60 2.03, Pt57 2.05", "Cl71": "H72 1.30, Pt64 2.72", "H72": "Cl71 1.30"}, "bader_charges_e": {"Pt64": 0.01, "O67": -0.79, "Cl71": -0.27, "H72": 0.36, "sum over the atoms from the gas": 0.1}, "work_function_eV": 5.76, "dipole_e_Å": 0.04, "other_bonds_since_the_reactants": "Pt49–O65 and Pt64–Cl71 formed"}, {"state": "the path's start", "is": "no minimum, but the point from which DFT's free relaxation began, as the potential's search placed it", "energy_eV": -0.18, "lengths_Å": {"Pt54–Cl71": 4.16, "O65–H72": 2.76, "Cl71–H72": 1.28, "O65–Pt52": 2.09, "O65–Pt53": 2.1}}, {"state": "the path's end", "is": "a minimum", "energy_eV": -1.86, "lengths_Å": {"Pt54–Cl71": 2.33, "O65–H72": 0.98, "Cl71–H72": 2.13, "O65–Pt52": 3.35, "O65–Pt53": 2.14}, "stiff_vibrations_per_cm": [1469, 3351, 3443], "bonded_neighbours_Å": {"Pt52": "9 Pt at 2.70 to 2.81", "Pt53": "O65 2.14, 9 Pt at 2.72 to 2.81", "Pt54": "Cl71 2.33, 9 Pt at 2.77 to 2.83", "O65": "H70 0.98, H72 0.98, Pt53 2.14", "Cl71": "Pt54 2.33", "H72": "O65 0.98"}, "bader_charges_e": {"Pt52": 0.01, "Pt53": 0.21, "Pt54": 0.13, "O65": -1.14, "Cl71": -0.42, "H72": 0.63}, "work_function_eV": 5.97, "dipole_e_Å": -0.09}, {"state": "the surface after the step", "is": "a minimum", "lengths_Å": {"Pt54–Cl71": 2.28}, "bonded_neighbours_Å": {"Pt52": "9 Pt at 2.68 to 2.80", "Pt53": "9 Pt at 2.71 to 2.77", "Pt54": "Cl71 2.28, 9 Pt at 2.75 to 2.82", "Cl71": "Pt54 2.28"}, "bader_charges_e": {"Pt52": 0.01, "Pt53": 0.04, "Pt54": 0.14, "Cl71": -0.35}, "work_function_eV": 6.43, "dipole_e_Å": -0.36}, {"state": "the leaving gas", "is": "a molecule of H₂O", "lengths_Å": {"O65–H72": 0.96}, "stiff_vibrations_per_cm": [1642, 3811, 3913], "bonded_neighbours_Å": {"O65": "H72 0.96, H70 0.96", "H72": "O65 0.96"}, "bader_charges_e": {"O65": -1.14, "H72": 0.57}, "homo_lumo_gap_eV": {"r²SCAN+rVV10": 7.22}}]}, "structures": {"about": "Positions in Å of the reacting groups and the atoms that hold them, with the vacuum along +z. The minima and saddles are r²SCAN+rVV10's. The slab is periodic in its plane, so two bonded atoms may be printed a cell apart.", "the path's start": "Pt52 1.43 3.97 12.88; Pt53 2.82 6.38 12.89; Pt54 1.42 8.76 12.75; O65 1.88 5.31 14.43; H70 2.63 4.87 14.91; Cl71 1.74 7.79 16.78; H72 1.71 6.52 16.90", "the path's end": "Pt52 1.35 4.03 12.78; Pt53 2.71 6.38 12.86; Pt54 1.38 8.81 12.85; O65 2.50 6.25 14.99; H70 3.24 5.73 15.37; Cl71 1.38 9.00 15.17; H72 2.43 7.16 15.37"}, "notes_on_the_results": {"doubts": ["The program warned of the electronic state or energy of the lowest product (unconfirmed nonmagnetic state).", "The program warned of the electronic state or energy of the surface before the step (unconfirmed nonmagnetic state).", "The program warned of the electronic state or energy of the path's start (unconfirmed nonmagnetic state).", "The program warned of the electronic state or energy of the path's end (unconfirmed nonmagnetic state).", "The program warned of the electronic state or energy of the adsorbed complex (unconfirmed nonmagnetic state).", "The program warned of the electronic state or energy of the surface after the step (unconfirmed nonmagnetic state)."]}, "run_times": ["search for the lowest product with the learned potential PET-MAD and D3(BJ), 2 runs (70 to 72 atoms): 196 to 245 s each on 16 vCPUs (AMD EPYC).", "r²SCAN+rVV10 relaxation, with the learned potential PET-MAD choosing the steps, 14 runs (68 to 72 atoms): 121 to 705 s each on 16 vCPUs (AMD EPYC, Intel Xeon, Intel Xeon 6975P-C).", "r²SCAN+rVV10 single point, with a search for lower electronic states, 16 runs (68 to 72 atoms): 1,569 to 4,612 s each on 16 vCPUs (AMD EPYC, Intel Xeon).", "r²SCAN+rVV10 relaxation of a molecule in the DFT code, with the learned potential PET-MAD choosing the steps, 2 runs (2 to 3 atoms): 14 to 44 s each on 8 vCPUs (AMD EPYC, Intel Xeon).", "r²SCAN+rVV10 single point of a molecule in the DFT code, with a search for lower electronic states, 2 runs (2 to 3 atoms): 14 to 21 s each on 8 vCPUs (AMD EPYC).", "relaxations with the learned potential PET-MAD and D3(BJ), 2 runs (69 to 70 atoms): 100 to 162 s each on 8 vCPUs (AMD EPYC).", "search for the step's paths with the learned potential PET-MAD and D3(BJ) (72 atoms): 1,821 s on 16 vCPUs (AMD EPYC).", "starts for a second search with the learned potential PET-MAD and D3(BJ) (72 atoms): 236 s on 8 vCPUs (AMD EPYC).", "searches for saddles and their ends with a learned potential, and not DFT (72 atoms): 65 s on one shared H100.", "single points on a second search's paths with the learned potential PET-MAD and D3(BJ) (72 atoms): 80 s on 4 vCPUs (AMD EPYC).", "r²SCAN+rVV10 search for saddles and their ends in the DFT code, with the learned potential PET-MAD choosing the steps (72 atoms): 1,131 s on 16 vCPUs (Intel Xeon).", "first guesses at the step's saddles with the learned potential PET-MAD and D3(BJ) (72 atoms): 288 s on 16 vCPUs (AMD EPYC).", "relaxations with a learned potential, and not DFT (69 atoms): 13 s on one shared H100.", "checks of the proposed structures with the learned potential PET-MAD and D3(BJ) (72 atoms): 27 s on 8 vCPUs (AMD EPYC).", "rev-vdW-DF2 single point, with a search for lower electronic states, 2 runs (69 to 70 atoms): 422 to 430 s each on 16 vCPUs (Intel Xeon).", "RPBE single point, with a search for lower electronic states, 2 runs (69 to 70 atoms): 690 to 708 s each on 16 vCPUs (Intel Xeon).", "rev-vdW-DF2 single point of a molecule in the DFT code, with a search for lower electronic states, 2 runs (2 to 3 atoms): 11 to 62 s each on 8 vCPUs (AMD EPYC, Intel Xeon).", "RPBE single point of a molecule in the DFT code, with a search for lower electronic states, 2 runs (2 to 3 atoms): 6 to 36 s each on 8 vCPUs (AMD EPYC, Intel Xeon).", "rev-vdW-DF2 single points on 3 structures in the DFT code, with a search for lower electronic states (72 atoms): 5,535 s on 16 vCPUs (Intel Xeon).", "RPBE single points on 3 structures in the DFT code, with a search for lower electronic states (72 atoms): 2,048 s on 16 vCPUs (Intel Xeon).", "r²SCAN+rVV10 force constants by finite differences in the DFT code, 4 runs (69 to 72 atoms): 1,685 to 3,860 s each on 16 vCPUs (AMD EPYC, Intel Xeon).", "r²SCAN+rVV10 force constants by finite differences in the DFT code, 2 runs (2 to 3 atoms): 23 to 64 s each on 8 vCPUs (AMD EPYC)."]}